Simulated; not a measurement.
{"formula": "TiFe", "space_group": "Pm-3m", "property": "relaxed structure and ground state", "method": {"name": "PBEsol", "program": "VASP 6.6.1", "in_general": "The crystal is relaxed with density functional theory in VASP, a plane-wave PAW code, using PBEsol, a GGA functional, with spin. DFT starts from a learned potential's guess (PET-MAD or PET-OMat) where that lies near the starting structure, and from the starting structure too where the guess goes far. A few collinear magnetic orders are tried wherever a moment survives, and the relaxation keeps the starting symmetry unless such an order lowers it. All this is at 0 K, for perfectly ordered crystals, without zero-point energy, spin–orbit coupling, a Hubbard U or long-range dispersion forces. VASP gives the energies, forces and stresses, and our own optimiser moves the atoms and the cell, with the stress corrected for the finite cutoff."}, "structure": {"cell": {"a": 2.916}, "sites": [["Ti", "1a", 0, 0, 0], ["Fe", "1b", 0.5, 0.5, 0.5]], "relaxed_in": "PBEsol", "starting_structure": "a measured one from the Crystallography Open Database", "before_relaxation": {"space_group": "Pm-3m", "cell": {"a": 2.976}, "sites": [["Ti", "1a", 0, 0, 0], ["Fe", "1b", 0.5, 0.5, 0.5]]}}, "values": {"volume_Å3_per_atom": 12.4, "density_g_per_cm3": 6.94, "formation_energy_eV_per_atom": -0.452, "band_gap_eV": 0.0, "magnetic_order": "none"}, "measured": ["Measured at an unlisted temperature: a = 2.976 Å (Ray et al., Metallurgical Transactions 3, 627, 1972; COD 1522778). The relaxed volume is 5.9% smaller."], "notes_on_the_results": {"notes": ["Relaxed TiFe: space group Pm-3m, 2 atoms in the primitive cell, 12.40 Å³ per atom, 6.94 g/cm³", "Neighbours: Ti has 8 Fe at 2.53 Å and 6 Ti at 2.92 Å. Fe has 8 Ti at 2.53 Å and 6 Fe at 2.92 Å.", "Formation energy: −0.452 eV per atom, from ω-Ti (space group P6/mmm; PBEsol puts this form 14 meV per atom lower than hcp Ti) and hcp Fe (space group P6_3/mmc, antiferromagnetic in PBEsol, unlike the real metal; PBEsol puts this form 36 meV per atom lower than bcc Fe).", "Magnetism: no moments. No lower state came from starting with parallel or opposed spins.", "Band gap (PBEsol): none, so it is a metal. Its electrons could fill whole bands, but these overlap the next by at least 1.03 eV. The density of states at the Fermi level, averaged over about 0.1 eV, is 0.24 per eV per atom."]}, "run_times": {"this_calculation": ["VASP, PBEsol single point, 14 runs (light settings): from 9 s (2 atoms, 1,458 k-points) to 81 s (8 atoms, 512 k-points, spin-polarised) on 16 vCPUs, summing to 7.1 min.", "The learned potential PET-OMat, finite-difference Hessian to precondition DFT's relaxation, 2 runs (2 atoms): 8 to 10 s each on 4 vCPUs (AMD EPYC).", "VASP, PBEsol relaxation, 2 runs (2 atoms, 3 steps): 20 s (2,048 k-points) and 44 s (4,394 k-points) on 16 vCPUs (AMD EPYC).", "VASP, PBEsol single point with band energies (2 atoms, 2,048 k-points, bands at 176 k-points): 13 s on 16 vCPUs (Intel Xeon).", "Together these used 2.3 vCPU-hours."]}}